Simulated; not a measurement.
{"formula": "Mo15S19", "space_group": "P6_3/m", "property": "core-level shift in X-ray photoemission", "of": {"line": "Mo 3d", "reference": "molybdenum, in space group 229"}, "method": {"name": "r²SCAN without spin–orbit coupling, with a core electron lifted to the Fermi level on one atom in a supercell of 68 atoms, and the valence electrons relaxed (ΔSCF). Our own script subtracts the reference crystal's result", "program": "VASP 6.6.1", "known_error": "Our only tests on magnets were ten lines of Fe, Co, Ni, NiO, Co₃Sn₂S₂, CuBi₂O₄ and VN (to which r²SCAN gives moments), of which divalent Cu's lay 1.5 eV below the measured one, and the others from 0.7 below to 0.4 above, while in ionic oxides without moments most lines were about 1 eV too high."}, "notes": ["The sites of Mo are numbered as the structure lists them, and a value without a site is the mean over its atoms.", "A positive shift is a higher binding energy than the reference's. The initial-state part is from the level's depth in the ground state, and the screening part is positive where the hole is screened less well than in the reference. Satellites, vibrations and surfaces are left out.", "The level's depth is from the crystal's own cell, and the screening part from two runs of the supercell with the same settings, with the hole and without. There the hole's atom is a species of its own, and the others may have softer PAW files.", "The reference was calculated at its measured structure."], "caution": "The crystal's structure or ground state is in some doubt; see the notes after the results.", "values": {"binding_energy_from_the_fermi_level_eV": 227.43, "binding_energy_shift_eV": -0.47, "initial_state_part_eV": -0.34, "screening_part_eV": -0.13, "binding_energy_from_the_fermi_level_by_site_eV": {"Mo1": 227.11, "Mo2": 227.54, "Mo3": 227.48}, "binding_energy_shift_by_site_eV": {"Mo1": -0.79, "Mo2": -0.36, "Mo3": -0.42}, "initial_state_part_by_site_eV": {"Mo1": -0.76, "Mo2": -0.17, "Mo3": -0.29}, "screening_part_by_site_eV": {"Mo1": -0.03, "Mo2": -0.19, "Mo3": -0.13}, "counted_from": "the Fermi level", "reference_counted_from": "the Fermi level"}, "structure": {"cell": {"a": 9.248, "c": 19.111}, "sites": [["Mo", "6h", 0.161, 0.5053, 0.25], ["Mo", "12i", 0.0157, 0.1738, 0.0632], ["Mo", "12i", 0.1733, 0.6814, 0.1302], ["S", "4e", 0, 0, 0.1598], ["S", "4f", "1/3", "2/3", 0.0337], ["S", "6h", 0.0392, 0.6896, 0.25], ["S", "12i", 0.0158, 0.3793, 0.1434], ["S", "12i", 0.0264, 0.3147, 0.5468]], "relaxed_in": "r²SCAN", "starting_structure": "a measured one from the Crystallography Open Database"}, "ground_state": {"method": "r²SCAN", "program": "our DFT code", "energy_above_hull_meV_per_atom": 73, "magnetic_order": "ferromagnetic", "kind_of_order_is_decided_in_this_method": false}, "notes_on_the_results": {"notes": ["The spins were started in the crystal's ferromagnetic order. The reference, molybdenum, is calculated with no moments allowed, so any shift includes what the moments themselves do.", "The remaining notes are on the crystal's structure and ground state.", "The magnetic order is undecided, since the lowest states are too close to rank with confidence. DFT often gives a metal weak moments that the real one lacks, so this one's may not be real."]}, "run_times": {"this_property": ["VASP, r²SCAN ground state with its core levels, 2 runs: 26 s (1 atom, 24×24×24 k-mesh) and 2.0 h (68 atoms, 81 k-points, spin-polarised) on 16 vCPUs (AMD EPYC).", "VASP, r²SCAN ΔSCF core-level binding energy from a ground state and a core-hole run, 4 runs: from 4.3 min (27 atoms, 4×4×4 k-mesh) to 3.0 h (68 atoms, 32 k-points, spin-polarised) on 16 vCPUs (AMD EPYC), summing to 8.4 h.", "Together these used 167 vCPU-hours.", "Its runs, timed or not, include those on its reference."]}}